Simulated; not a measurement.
{"formula": "CuP2", "space_group": "P2_1/c", "property": "the gap in a hybrid whose exact exchange follows the crystal's screening at every distance", "method": {"name": "a range-separated dielectric-dependent hybrid, starting from the crystal as relaxed in r²SCAN", "program": "dft", "run_in": "DD-RSH-CAM with spin–orbit coupling", "in_general": "DD-RSH-CAM (Chen et al., 2018, Phys. Rev. Materials 2, 073803) has full exact exchange at short range, and at long range a share 1/ε∞, by r²SCAN. Elements beyond Ni bring spin–orbit coupling, except beside some lanthanides. Zero-point motion is omitted. On 37 semiconductors without O or Cu, at measured cells, its mean error was 0.16 eV, and plain HSE06's 0.22. Many oxides' gaps are 0.5 to 1 eV too wide. The DFT code gives the permittivity, the screening and the levels. Our own scripts fit the range, and find the band edges, taking levels between the k-mesh's points from a like hybrid of shorter range.", "caveats": ["In our tests DD-RSH-CAM gives Cu₂O its measured gap, but makes those of CuCl, CuBr and CuI 0.5 to 0.8 eV too wide."]}, "notes": ["The DFT code calculated the crystal as relaxed in r²SCAN, with no atom moved, and made its orbitals self-consistent in the dielectric-dependent hybrid DD-RSH-CAM. Here its share of exact exchange falls from 100% at short range to 6.9% at long range, and the rest is PBE's. The share is half way down when two electrons are 0.36 Å apart.", "In our tests DD-RSH-CAM gives Cu₂O its measured gap, but makes those of CuCl, CuBr and CuI 0.5 to 0.8 eV too wide."], "structure": {"cell": {"a": 5.769, "b": 4.793, "c": 7.506, "beta": 112.53}, "sites": [["Cu", "4e", 0.1459, 0.0398, 0.42], ["P", "4e", 0.2448, 0.7202, 0.6996], ["P", "4e", 0.4072, 0.1164, 0.0807]], "relaxed_in": "r²SCAN", "starting_structure": "a measured one from the Crystallography Open Database"}, "values": {"band_gap_by_DD-RSH-CAM_in_eV": 1.37, "excess_of_the_least_direct_gap_over_the_band_gap_by_DD-RSH-CAM_in_eV": 0.03, "electronic_permittivity_by_r²SCAN": 14.5, "inverse_range_of_the_screening_in_Å⁻¹": 1.33}, "notes_on_the_results": {"notes": ["The share at long range is the inverse of the electronic permittivity, which by perturbation theory in r²SCAN is 14.5, the mean of the principal values 13.9, 14.6 and 15.1.", "The inverse range, μ = 1.33 Å⁻¹, is fitted to the screening, as calculated at 796 wavevectors in the random-phase approximation on r²SCAN's bands.", "Band gap in DD-RSH-CAM, with spin–orbit coupling: 1.37 eV, indirect, from a point near k = (0, 0.36, 0) to a point near k = (0, 0, 0.19). The least direct gap is 1.39 eV, at a point near k = (0, 0, 0.19). Without the coupling the band gap is the same. The change that the coupling makes was found on a coarser k-mesh. Here k is in the reciprocal axes of the conventional cell."]}, "run_times": {"this_calculation": ["r²SCAN DFPT permittivity and Born charges with their ground state (12 atoms, 120 k-points, further k-points of its own for the field's response): 61 s on 16 vCPUs (AMD EPYC).", "RPA@r²SCAN dielectric matrix at one q-point with its ground state (12 atoms, 2 k-points, 800 empty bands, 150 eV screening cutoff): 8 s on 16 vCPUs (AMD EPYC).", "DD-RSH-CAM single point, 2 runs (12 atoms): 34 s (48 k-points) and 45 s (80 k-points) on 16 vCPUs (AMD EPYC).", "DD-RSH-CAM's screened stand-in single point with band energies, 2 runs (12 atoms, bands at 10 k-points): 1.8 min (48 k-points) and 2.6 min (80 k-points) on 16 vCPUs.", "r²SCAN+SOC single point with band energies (12 atoms, 36 k-points, with a search for the band edges over many further k-points): 9 s on 16 vCPUs (Intel Xeon).", "DD-RSH-CAM+SOC single point (12 atoms, 48 k-points): 12 min on 16 vCPUs (AMD EPYC).", "DD-RSH-CAM's screened stand-in+SOC single point with band energies (12 atoms, 48 k-points, bands at 4 k-points): 15 min on 16 vCPUs (AMD EPYC).", "Together these used 9.2 vCPU-hours."]}}